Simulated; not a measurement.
{"formula": "LiIO3", "space_group": "Pna2_1", "property": "band gap", "method": {"name": "HSE06, without phonons or spin–orbit coupling, but for the values that name the coupling", "program": "dft"}, "notes": ["HSE06's band edges were sought on its k-mesh, at points where the ground state's bands lie at or near their edges, and where its own levels pointed to a narrower gap. So a place that symmetry doesn't fix is usually taken from those bands, and is only rough.", "The change that spin–orbit coupling makes to the gap is from HSE06 made self-consistent with it.", "Coordinates of k are in the reciprocal axes of the conventional cell."], "structure": {"cell": {"a": 9.383, "b": 5.813, "c": 5.224}, "sites": [["Li", "4a", 0.0182, 0.0813, 0], ["I", "4a", 0.1808, 0.5727, 0.0411], ["O", "4a", 0.0763, 0.3515, 0.1978], ["O", "4a", 0.1225, 0.8249, 0.2139], ["O", "4a", 0.1522, 0.0274, 0.7043]], "relaxed_in": "r²SCAN", "starting_structure": "a calculated one from the Materials Project"}, "values": {"band_gap_eV": 5.28, "gap_type": "indirect", "valence_top_at": "near k = (0, 0.33, 0)", "conduction_bottom_at": "Γ", "least_direct_gap_eV": 5.32, "least_direct_gap_at": "near k = (0.22, 0, 0)", "band_gap_with_spin_orbit_eV": 5.23, "gap_type_with_spin_orbit": "direct, or nearly so", "least_direct_gap_with_spin_orbit_eV": 5.23}, "measured": ["Measured on LiIO3 (P63): band gap 4.0 eV (298 K).", "Measured on LiIO3 (P63): band gap 4.43 eV (experimental indirect gap at room temperature).", "Measured on LiIO3 (P63): optical gap 4.0 eV (single crystal, approximate one-photon absorption edge)."], "ground_state": {"method": "r²SCAN", "program": "dft", "energy_above_hull_meV_per_atom": 0, "band_gap_eV": 4.26, "band_gap_with_spin_orbit_eV": 4.22, "magnetic_order": "none"}, "notes_on_the_results": {"on_the_method": {"known_error": "In our tests on crystals other than halides to which it gave 4 to 6 eV, HSE06 missed 14 measured band gaps by 0.4 eV on average, nearly always too narrow, and 28 edges of absorption by as much, either way."}}, "run_times": {"this_property": ["HSE06 single point with band energies, 2 runs (20 atoms, 18 k-points): 23 s (bands at 2 k-points) and 24 s (bands at 9 k-points) on 16 vCPUs (AMD EPYC).", "HSE06+SOC single point with band energies (20 atoms, 18 k-points, bands at 2 k-points): 1.7 min on 32 vCPUs (AMD EPYC).", "Together these used 66 vCPU-minutes."]}}